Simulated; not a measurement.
{"formula": "Bi2Ti2O7", "space_group": "Ima2", "property": "Bader charges", "method": {"name": "r²SCAN, with Bader's analysis of the density", "program": "our DFT code", "known_error": "In our tests on over 100 crystals, our DFT code's and VASP's mean charges of an element differed by 0.01 e in the median, and by about 0.3 e at most, in perchlorates, where our DFT code's match a calculation with all the electrons."}, "notes": ["Sites are numbered by element in the order of the structure's list, and are given only where an element's atoms differ by 0.05 e or more.", "A Bader charge is not an oxidation state: in a salt it's usually smaller, and in an alloy it also counts how the atoms share the space.", "Our own script averages the atoms' charges, and gives any maximum of the density on a bond between two like atoms of a non-metal or metalloid to those atoms.", "The values leave out spin–orbit coupling.", "The remaining notes are on the crystal's structure and ground state.", "With spin–orbit coupling a gap in r²SCAN is usually too narrow, so it needn't be nearer the real one than the gap without."], "values": {"mean_charges_e": {"Bi": 1.98, "Ti": 2.36, "O": -1.24}, "charges_of_unlike_sites_e": {"O1": -1.24, "O2": -1.28, "O3": -1.2, "O4": -1.23, "O5": -1.24}, "mean_basin_volumes_Å3": {"Bi": 18.2, "Ti": 7.0, "O": 13.3}}, "structure": {"cell": {"a": 7.38, "b": 10.235, "c": 7.584}, "sites": [["Bi", "4a", 0, 0, 0], ["Bi", "4b", 0.25, 0.2062, 0.3333], ["Ti", "4a", 0, 0, 0.5672], ["Ti", "4b", 0.25, 0.7384, 0.8], ["O", "4b", 0.25, 0.0677, 0.5544], ["O", "4b", 0.25, 0.1322, 0.0053], ["O", "4b", 0.25, 0.6707, 0.5798], ["O", "8c", 0.0515, 0.6334, 0.891], ["O", "8c", 0.065, 0.6185, 0.2645]], "relaxed_in": "r²SCAN", "starting_structure": "a calculated one from the Alexandria database"}, "ground_state": {"method": "r²SCAN", "program": "our DFT code", "energy_above_hull_meV_per_atom": 18, "magnetic_order": "none"}, "notes_on_the_results": {"notes": ["The remaining notes are on the crystal's structure and ground state.", "The crystal's relaxation began in space group Pna2_1 with 44 atoms in the primitive cell, and ended within 0.03 Å of the higher symmetry of space group Ima2.", "Without spin–orbit coupling, a wide gap in r²SCAN of an oxide of Bi is typically within about 10% of the measured edge of absorption."]}, "run_times": {"this_property": ["Our DFT code, r²SCAN single point with Bader charges (22 atoms, 5×5×5 k-mesh): 46 s on 4 vCPUs (AMD EPYC)."]}}